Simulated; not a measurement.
{"formula": "AgGaTe2", "space_group": "P-4m2", "property": "dielectric response", "method": {"name": "r²SCAN perturbation theory for the field, and r²SCAN+rVV10 finite displacements for the vibrations, at 0 K", "program": "dft", "known_error": "In our tests against measurements, in r²SCAN, electronic permittivities were typically 5% off (81 crystals)."}, "notes": ["The remaining notes are on the crystal's structure and ground state.", "r²SCAN+rVV10 puts Cu's and Ag's filled d levels too high, so such a compound's gap is typically 0.6 to 1.1 eV too narrow, and can close."], "caution": "Some of these results are doubtful; see the notes after them.", "structure": {"cell": {"a": 4.306, "c": 6.51}, "sites": [["Ag", "1a", 0, 0, 0], ["Ga", "1c", 0.5, 0.5, 0.5], ["Te", "2g", 0, 0.5, 0.262]], "relaxed_in": "r²SCAN+rVV10", "starting_structure": "a calculated one from the Materials Project"}, "values": {"static_permittivity": null, "electronic_permittivity": null, "ionic_permittivity": null, "refractive_index": null, "principal_refractive_indices": null, "birefringence": null, "reflectance_below_the_gap": null, "electronic_polarisability_Å3_per_formula_unit": null, "static_permittivity_tensor": null, "electronic_permittivity_tensor": null, "born_charges_e": null, "infrared_active_frequencies_cm-1": null, "permittivity_that_each_adds": null, "other_optical_frequencies_cm-1": null, "highest_polar_longitudinal_frequency_cm-1": null}, "ground_state": {"method": "r²SCAN+rVV10", "program": "dft", "energy_above_hull_meV_per_atom": 32, "magnetic_order": "none"}, "notes_on_the_results": {"notes": ["The numbers that follow are only as calculated, and are too unsure to count as results. In r²SCAN+rVV10 the gap is only 0.09 eV, under our limit of 0.1 eV, below which the response to a field may not be converged.", "Electronic permittivity ε∞, with the ions held: 12.96 in the plane of a and b and 11.34 along c, with a mean of 12.42. Well below the gap and above the vibrations, the mean gives a refractive index of 3.524, and the birefringence is 0.233, with the lower index for a field along c. The least direct gap is only 0.09 eV in r²SCAN, whose gaps are usually too narrow, so the electronic permittivity and the figures that follow from it may be too large. In our tests r²SCAN's ε∞ was 7% above measurement in GaAs, but 29% in Cu₂O, whose band edge has d states.", "Born charges in e, as means over directions: Ag +1.15, Ga +2.62 (principal values +2.03, +2.91 and +2.91), Te −1.88 (principal values −3.04, −1.61 and −1.00).", "Static permittivity, with the ions free and the cell held: 16.1 in the plane of a and b and 12.6 along c, with a mean of 14.9. Of the 2.53 that the ions add to the mean permittivity, 1.59 comes from the vibration at 181 cm⁻¹ (kinetic energy 62% Ga and 38% Te), 0.31 from that at 136 cm⁻¹ (57% Te and 42% Ag) and 0.26 from that at 224 cm⁻¹ (78% Ga and 22% Te). The lowest vibration that adds 0.1 or more is at 27 cm⁻¹ (46% Te, 33% Ag and 21% Ga), and adds 0.22. The polar vibrations' mean frequency, weighted by what each adds and taken over inverse squares, is 81 cm⁻¹.", "Optical vibrations at Γ, without the longitudinal shift, in cm⁻¹: 27* (×2), 122*, 136* (×2), 143, 181* (×2), 224*. Those marked * are infrared-active. The lowest optical vibration's kinetic energy is 46% Te, 33% Ag and 21% Ga, and the highest one's 78% Ga and 22% Te. With the field that a long polar wave brings, the highest frequency in any direction is 232 cm⁻¹.", "Spin–orbit coupling closes the gap in r²SCAN+rVV10, so these values, which leave it out, may be far off.", "The remaining notes are on the crystal's structure and ground state.", "The crystal lies 32 meV per atom above another structure of this formula, a measured one (COD 1509354) in space group I-42d."]}, "run_times": {"this_property": ["r²SCAN+rVV10 finite-difference Γ-point phonons with their ground state (4 atoms, 288 k-points): 21 s on 16 vCPUs (AMD EPYC).", "r²SCAN DFPT permittivity and Born charges with their ground state (4 atoms, 288 k-points, 3,179-point k-mesh for the density and further k-points of its own for the field's response): 89 s on 4 vCPUs (AMD EPYC).", "Together these used 12 vCPU-minutes."]}}